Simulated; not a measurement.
{"formula": "CoSnF6", "space_group": "R-3", "property": "altermagnetism and spin splitting", "method": {"name": "r²SCAN+U (U = 2.3 eV on Co)", "program": "dft", "known_error": "Its classing of a given order agreed with a second analysis for all 137 antiferromagnets in our tests, so it is as sure as the calculated order and structure."}, "notes": ["These values belong to the calculated collinear order, which may well not be the real one, and another order would have others.", "The values leave out spin–orbit coupling.", "The remaining notes are on the crystal's structure and ground state.", "In our tests on five chlorides and bromides, the gap in r²SCAN with a U was up to 1.5 eV too narrow. We have tested no fluoride, whose gap may be several eV too narrow.", "r²SCAN+U can choose the wrong magnetic order, or give one to a crystal that really has none."], "structure": {"cell": {"a": 5.176, "c": 13.853}, "sites": [["Co", "3a", 0, 0, 0], ["Sn", "3b", 0, 0, 0.5], ["F", "18f", 0.0066, 0.373, 0.2489]], "relaxed_in": "r²SCAN+U (U = 2.3 eV on Co)", "starting_structure": "a calculated one from the Materials Project"}, "values": {"is_altermagnet": false, "largest_spin_moment_within_a_sphere_μB": 2.66}, "ground_state": {"method": "r²SCAN+U", "program": "dft", "energy_above_hull_meV_per_atom": 0, "magnetic_order": "antiferromagnetic"}, "notes_on_the_results": {"notes": ["In the calculated order, spins are parallel out to 5.18 Å, and opposed in all of the Co–Co pairs at 5.50 Å and in all at 7.55 Å. The real crystal's pattern can be another.", "It isn't an altermagnet, since a translation takes one spin's atoms to the other's, which makes the two spins' bands the same at every k-point. None of the orders that were searched is one."]}}